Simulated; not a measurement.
{"formula": "Rb2Y2Se3S", "space_group": "P3m1", "property": "spin–orbit splittings at the band edges", "method": {"name": "r²SCAN with spin–orbit coupling", "program": "dft", "known_error": "In our tests on 11 semiconductors with no atom heavier than tellurium, r²SCAN's split-off energies were typically 5% under the measured ones (in Carrier and Wei, arXiv:cond-mat/0403409), while its gaps are usually too narrow, and its spin splittings have had only one test against measurement (Sakano et al., arXiv:1205.3005)."}, "notes": ["The bands, and so the gap, were made self-consistent with spin–orbit coupling, with no atom moved.", "The remaining notes are on the crystal's structure and ground state.", "The gap in r²SCAN+rVV10 is typically 20 to 30% too narrow, by our tests."], "values": {"r²SCAN_gap_without_the_coupling_eV": 2.31, "r²SCAN_gap_with_the_coupling_eV": 2.17, "valence_top_at": "Γ", "conduction_bottom_at": "M", "valence_spin_splitting_meV": 0, "valence_spin_splitting_coefficient_α_eV_Å": "under 0.05", "conduction_spin_splitting_meV": 0, "conduction_spin_splitting_coefficient_α_eV_Å": "under 0.05"}, "structure": {"cell": {"a": 4.154, "c": 15.68}, "sites": [["Rb", "1a", 0, 0, 0], ["Rb", "1b", "1/3", "2/3", 0.4925], ["Y", "1c", "2/3", "1/3", 0.2385], ["Y", "1c", "2/3", "1/3", 0.7463], ["Se", "1a", 0, 0, 0.3399], ["Se", "1a", 0, 0, 0.6457], ["Se", "1b", "1/3", "2/3", 0.8473], ["S", "1b", "1/3", "2/3", 0.1477]], "relaxed_in": "r²SCAN+rVV10", "starting_structure": "a calculated one from the Open Quantum Materials Database"}, "ground_state": {"method": "r²SCAN+rVV10", "program": "dft", "energy_above_hull_meV_per_atom": 6, "magnetic_order": "none"}, "notes_on_the_results": {"notes": ["Without the coupling, neither edge is a threefold level that lies clear of the other bands, so no split-off energy is given.", "Spins at the valence edge: the band's two branches lie within 1 meV of each other. Near Γ they have no splitting that is linear in k, or one with a coefficient under 0.05 eV Å.", "Spins at the conduction edge: the band's two branches lie within 1 meV of each other. Near M they have no splitting that is linear in k, or one with a coefficient under 0.05 eV Å. The fit gives about 0.010, which is too small to be resolved here."]}, "run_times": {"this_property": ["r²SCAN single point, 2 runs (8 atoms): 6 s (72 k-points) and 9 s (225 k-points) on 4 vCPUs (AMD EPYC).", "r²SCAN single point with band energies, 2 runs (8 atoms, 72 k-points): 8 s (bands at 11 k-points) and 15 s (bands at 59 k-points) on 4 vCPUs (AMD EPYC).", "r²SCAN+SOC single point with band energies (8 atoms, 72 k-points, with a search for the band edges over many further k-points): 13 s on 16 vCPUs (AMD EPYC).", "Together these used 6.0 vCPU-minutes."]}}